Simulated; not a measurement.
{"formula": "C8H16N2O6", "space_group": "P2_1/c", "property": "effective masses", "method": {"name": "r²SCAN+rVV10 without spin–orbit coupling or phonons, as the bare bands' conductivity masses, averaged over each edge's carriers at 300 K", "program": "The DFT code and BoltzTraP2 26.3.1"}, "notes": ["A carrier's mass is the harmonic mean over directions.", "The distance to the next band is the least at one k-point, among the states within 0.1 eV of the edge.", "A density-of-states mass gives the effective density of states at 300 K, and can lie under the conductivity mass where a band isn't parabolic.", "Values are capped at 50 mₑ. A heavier mass is only rough, and the interpolation's noise can make it far too light.", "Coordinates of k are in the reciprocal axes of the conventional cell.", "The remaining notes are on the crystal's structure and ground state.", "In a crystal of molecules, the gap in r²SCAN+rVV10 was typically 35 to 45% narrower than by G₀W₀ in our tests."], "caution": "Some of these results are doubtful; see the notes after them.", "values": {"electron_mass_mₑ": 30, "electron_masses_by_direction_mₑ": {"at 8° from [101]": 21, "along b": 38, "at 4° from [10−1]": 39}, "electron_density_of_states_mass_mₑ": 14, "effective_density_of_conduction_states_at_300_K_per_cm3": 1.3e+21, "conduction_bottom_at": "zone-boundary point k = (0.5, 0, 0)", "distance_to_the_next_conduction_band_eV": 0.0, "hole_mass_mₑ": 24, "hole_masses_by_direction_mₑ": {"at 7° from [101]": 9.2, "along b": "over 50", "at 5° from [10−1]": "over 50"}, "hole_density_of_states_mass_mₑ": 17, "effective_density_of_valence_states_at_300_K_per_cm3": 1.7e+21, "valence_top_at": "Γ", "distance_to_the_next_valence_band_eV": 0.0}, "structure": {"cell": {"a": 8.348, "b": 6.838, "c": 10.073, "beta": 119.94}, "sites": [["C", "4e", 0.0099, 0.1098, 0.0751], ["C", "4e", 0.1427, 0.5103, 0.5559], ["C", "4e", 0.3314, 0.0553, 0.4969], ["C", "4e", 0.4516, 0.2052, 0.4782], ["H", "4e", 0.1234, 0.6691, 0.2518], ["H", "4e", 0.1308, 0.0323, 0.6907], ["H", "4e", 0.2254, -0.003, 0.3871], ["H", "4e", 0.2628, 0.1199, 0.554], ["H", "4e", 0.3668, 0.1774, 0.9026], ["H", "4e", 0.3639, 0.7188, 0.1009], ["H", "4e", 0.4466, 0.7304, 0.4126], ["H", "4e", 0.4604, 0.0645, 0.2973], ["O", "4e", 0.0211, 0.2402, 0.1665], ["O", "4e", 0.1902, 0.596, 0.2115], ["O", "4e", 0.3155, 0.5256, 0.6229], ["N", "4e", 0.4456, 0.6121, 0.0909]], "relaxed_in": "r²SCAN+rVV10", "starting_structure": "a measured one from the Crystallography Open Database"}, "ground_state": {"method": "r²SCAN+rVV10", "program": "dft", "energy_above_hull_meV_per_atom": 173, "magnetic_order": "none"}, "notes_on_the_results": {"notes": ["Holes, whose edge lies at Γ: 9.20 mₑ at 7° from [101], 99 along b and 120 at 5° from [10−1], with a harmonic mean of 23.7. Their density-of-states mass, with all bands and valleys, is 16.7 mₑ. At the edge's own wavevector, the next band lies 0.04 eV lower. Among the states within 0.1 eV of the edge, that vertical distance falls to zero.", "HSE06 puts the valence top at zone-boundary point k = (0.5, 0, 0), so the holes' masses may differ from these."], "on_the_method": {"known_error": "We have no test on crystals of molecules or on bands as narrow as its electrons' and holes', whose masses depend strongly on the functional, and whose real carriers often hop as small polarons."}}, "run_times": {"this_property": ["r²SCAN+rVV10 single point with band energies, 4 runs (64 atoms, 24 k-points): from 12 s (bands at 39 k-points) to 46 s (bands at 320 k-points) on 16 vCPUs, summing to 1.8 min.", "BoltzTraP2, band interpolation and Boltzmann transport (64 atoms, 8 bands, 116 irreducible k-points): 3 s on 4 vCPUs (AMD EPYC).", "Together these used 29 vCPU-minutes."]}}